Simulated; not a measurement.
{"material": "amorphous SiO₂/largely crystalline HfO₂ with an oxide layer of Ti", "family": "dipole layers between amorphous silica and largely crystalline hafnia", "design": {"dopant": "Ti", "codopant": null, "share": 50}, "added_cations_1e14_per_cm2": {"Ti": 7.26}, "method": "Learned potentials made this structure. NEP89 quenched the two films, and PET-MAD relaxed them, and then, with every mass set to 25 u, melted the middle of the stack at 5000 K, held it at 3200 K for 4.5 ps, cooled it to 1400 K in 9 ps and then to 100 K, and relaxed it. r²SCAN at 500 eV (PAW, Γ point, dipole correction) then relaxed it for up to 12 steps, towards 0.12 eV/Å. Atoms tagged 0 stayed where the potentials put them, and those tagged 2 moved as one body. The undoped stacks' and crystalline oxides' values were calculated beforehand in the DFT code, with the same PAW files. A threshold shift is the vacuum step of a blank, which is the same stack with a layer of HfO₂, less this stack's.", "check_against_measurements": "This method missed its check: for six elements, differences between mean shifts were 0.32 V off, where 0.25 was allowed and predicting no change gives 0.44. That supports a large change's direction, and not its size. The other quantities are unchecked. Measured with Ti alone, in other stacks: about +0.25 V for 1 nm of its oxide (Maeng et al., Applied Physics Letters 96, 082905, 2010).", "limits": "There is no silicon channel, gate metal or fixed charge, and the layer was put at the interface by hand. The potentials have no explicit long-range electrostatics. PET-MAD's energies favour large dipoles more than r²SCAN's do, so it probably exaggerates differences between layers. The slab's free faces can set its gap. The melt's height is fixed by an assumed volume for each oxide, which the added thickness mostly repeats.", "note": "This is one small glass. Its step scatters from glass to glass by 0.6 to 1.2 V, depending on the layer, so only the mean of many is a prediction. A state's shares are as the DFT code divides it among the atoms, and another division would give other shares.", "zero_of_the_shifts": "The blank only adds HfO₂ to HfO₂, which should shift nothing, yet its vacuum step lies 0.26 ± 0.05 V from that of the stack with no layer, for an unknown cause. So the zero of these shifts is unsure by about that much, and those from the blank were mostly more negative than the measured ones. This layer's mean shift is negative from the blank and positive from the stack with no layer, so the calculation doesn't show which way it moves a threshold.", "threshold_shift_of_all_cells_V": {"mean": -0.029, "standard_error": 0.062, "cells": 127, "mean_from_the_stack_with_no_layer": 0.234}, "r2SCAN": {"vacuum_step_hafnia_less_silica_eV": -1.93, "slab_gap_eV": 3.194, "highest_filled_state_shares": {"Si": 0.0, "O": 0.95, "Hf": 0.04, "Ti": 0.0}, "lowest_empty_state_shares": {"Si": 0.0, "O": 0.19, "Hf": 0.03, "Ti": 0.78}, "threshold_shift_V": 0.422, "largest_force_left_eV_per_angstrom": 0.06, "dopants": {"Ti": {"effective_coordination_number": 4.43, "oxygen_bond_angstrom": 1.883, "share_of_its_oxygens_on_Si": 0.4, "share_of_its_oxygens_on_Hf": 0.57}}, "Si_O_Si_bridges": 40, "oxygens_on_one_Si": 16, "O_O_bonds": 0}, "structure_from_the_learned_potentials": {"cell_angstrom": [10.5, 10.5, 29.0], "elements": "Si O O O O O O Si O Si O O Si O Si Si O O O O O O O Si O Si Si Si O Si O O Si O Si O O O Si Si O O O O O O Si Si O O O O O O Si Si O O O O O Si Si O O O O Si O Si O Si O Hf Hf O Hf Hf Hf O O Hf Hf O O Hf Hf O Hf O O O O O O O Hf O Hf Hf O O O Hf O O O O O O Hf O O Hf O O O Hf O O O Hf O O O Hf O Hf O O O O O O O Hf Hf O Hf Hf O O O O Ti O Ti Ti O Ti O O O O Ti Ti O O O O O O O Ti Ti O O O", "tags": "000101010101000101100110101010011100000101101001111000110010110010111110122221212221221211212122211112212211221111111222222112211121212112212111111111111111111111111111", "positions_angstrom": [[4.192, 7.309, 6.355], [10.113, 2.678, 7.031], [5.676, 0.878, 5.233], [7.772, 2.609, 13.945], [7.445, 2.252, 6.739], [3.958, 6.804, 12.125], [2.158, 2.069, 6.51], [4.984, 8.048, 12.028], [2.629, 6.923, 6.128], [8.544, 3.116, 15.25], [1.363, 6.406, 8.456], [2.501, 5.163, 10.542], [7.486, 5.762, 8.69], [6.693, 7.176, 8.576], [5.198, 10.013, 6.052], [7.818, 0.422, 9.748], [8.448, 8.192, 6.489], [7.709, 5.272, 10.196], [9.165, 7.146, 11.55], [10.499, 6.681, 6.088], [5.989, 3.708, 5.365], [6.291, 2.195, 11.824], [1.176, 7.302, 11.036], [3.377, 1.341, 7.305], [0.288, 8.862, 13.005], [1.363, 6.176, 6.828], [0.14, 10.342, 13.631], [5.959, 2.256, 6.115], [6.341, 7.828, 12.893], [1.162, 3.162, 7.191], [6.44, 9.789, 7.073], [10.364, 5.167, 10.3], [1.227, 6.005, 10.02], [2.02, 2.488, 11.125], [8.837, 1.728, 7.336], [5.156, 6.067, 5.996], [8.263, 9.516, 8.892], [6.666, 4.734, 7.735], [5.213, 7.354, 9.193], [9.396, 5.403, 13.828], [4.788, 8.552, 5.449], [4.084, 0.956, 11.582], [4.877, 5.888, 9.925], [4.737, 2.256, 7.215], [6.188, 0.809, 9.672], [1.644, 3.34, 8.747], [6.424, 5.077, 6.141], [4.63, 10.002, 14.126], [6.087, 0.208, 13.867], [8.994, 1.843, 16.084], [2.579, 4.578, 18.013], [8.926, 6.031, 8.006], [8.643, 1.626, 8.943], [3.774, 10.405, 6.721], [5.238, 1.704, 10.679], [9.009, 5.57, 11.091], [4.245, 7.67, 7.953], [7.83, 5.786, 5.641], [5.208, 8.402, 10.44], [1.404, 4.589, 6.505], [0.203, 6.308, 13.44], [0.115, 7.467, 12.257], [8.938, 6.659, 6.496], [8.978, 0.225, 6.724], [9.059, 0.102, 13.958], [2.813, 1.052, 8.803], [4.194, 4.362, 12.407], [2.689, 2.472, 9.67], [4.308, 2.837, 9.895], [3.939, 5.465, 11.216], [8.852, 4.725, 12.455], [8.029, 9.513, 7.281], [4.303, 10.124, 20.16], [9.564, 1.536, 23.34], [4.316, 9.37, 22.239], [0.817, 7.93, 23.764], [6.065, 1.534, 23.341], [0.924, 3.144, 18.529], [9.564, 6.786, 23.339], [7.545, 3.867, 16.358], [2.566, 8.253, 21.947], [7.814, 9.372, 22.242], [2.565, 6.782, 23.336], [1.263, 6.954, 19.254], [0.812, 5.49, 23.706], [0.815, 4.119, 22.238], [7.639, 8.318, 18.012], [7.81, 5.492, 23.713], [2.448, 0.31, 19.666], [9.61, 7.882, 18.484], [7.816, 2.684, 23.766], [5.816, 4.394, 18.121], [6.065, 3.005, 21.951], [7.708, 6.654, 19.269], [7.816, 7.934, 23.767], [4.314, 7.931, 23.765], [7.813, 4.122, 22.24], [5.724, 1.816, 18.36], [6.768, 7.517, 14.798], [6.194, 0.138, 19.6], [4.433, 6.911, 19.545], [2.565, 3.002, 21.946], [4.313, 2.681, 23.765], [9.267, 10.438, 16.137], [7.81, 0.243, 23.715], [9.553, 0.283, 21.755], [9.468, 2.487, 18.505], [1.293, 2.587, 16.59], [0.817, 2.681, 23.764], [2.56, 0.278, 21.754], [9.851, 6.025, 19.434], [0.731, 0.085, 15.181], [2.755, 9.415, 18.033], [1.7, 5.884, 16.634], [3.453, 6.914, 17.041], [8.108, 10.429, 17.909], [4.836, 8.963, 15.441], [0.815, 9.369, 22.238], [9.564, 8.257, 21.951], [6.06, 0.282, 21.755], [0.812, 0.24, 23.708], [4.315, 4.12, 22.238], [2.561, 5.528, 21.753], [7.772, 9.404, 20.092], [5.727, 9.097, 18.188], [6.065, 6.783, 23.34], [6.059, 5.531, 21.753], [5.988, 5.679, 19.714], [0.079, 10.273, 17.754], [8.016, 8.751, 15.963], [4.315, 0.24, 23.71], [2.732, 2.815, 14.102], [6.066, 8.256, 21.951], [0.824, 4.5, 20.12], [9.552, 5.532, 21.754], [7.529, 2.966, 18.578], [9.501, 0.533, 19.535], [9.564, 3.007, 21.951], [2.565, 1.533, 23.338], [2.852, 5.712, 19.713], [4.314, 5.489, 23.709], [5.461, 5.735, 14.688], [6.461, 6.809, 16.831], [2.928, 2.166, 18.882], [0.836, 8.584, 18.16], [4.185, 9.171, 12.826], [2.67, 1.604, 12.558], [6.042, 5.012, 16.307], [1.016, 0.842, 12.751], [4.188, 8.508, 17.245], [2.483, 5.408, 14.874], [7.691, 1.526, 19.981], [4.333, 4.364, 20.196], [8.263, 6.31, 14.529], [4.226, 2.75, 17.697], [3.861, 4.492, 14.261], [4.566, 3.827, 15.996], [3.7, 1.449, 16.571], [10.436, 5.085, 17.764], [7.733, 4.271, 20.031], [3.325, 0.436, 14.247], [9.725, 4.181, 14.857], [0.941, 7.711, 16.578], [2.219, 1.539, 15.484], [7.361, 1.158, 12.886], [0.824, 9.552, 20.065], [8.158, 0.374, 11.335], [0.773, 1.569, 19.854]]}, "structure_after_r2SCAN": {"cell_angstrom": [10.5, 10.5, 29.0], "elements": "Si O O O O O O Si O Si O O Si O Si Si O O O O O O O Si O Si Si Si O Si O O Si O Si O O O Si Si O O O O O O Si Si O O O O O O Si Si O O O O O Si Si O O O O Si O Si O Si O Hf Hf O Hf Hf Hf O O Hf Hf O O Hf Hf O Hf O O O O O O O Hf O Hf Hf O O O Hf O O O O O O Hf O O Hf O O O Hf O O O Hf O O O Hf O Hf O O O O O O O Hf Hf O Hf Hf O O O O Ti O Ti Ti O Ti O O O O Ti Ti O O O O O O O Ti Ti O O O", "tags": "000101010101000101100110101010011100000101101001111000110010110010111110122221212221221211212122211112212211221111111222222112211121212112212111111111111111111111111111", "positions_angstrom": [[4.192, 7.309, 6.355], [10.113, 2.678, 7.031], [5.676, 0.878, 5.233], [7.808, 2.597, 13.883], [7.445, 2.252, 6.739], [3.977, 6.757, 12.103], [2.158, 2.069, 6.51], [4.988, 8.011, 11.995], [2.629, 6.923, 6.128], [8.621, 3.073, 15.17], [1.363, 6.406, 8.456], [2.529, 5.128, 10.516], [7.486, 5.762, 8.69], [6.693, 7.176, 8.576], [5.198, 10.013, 6.052], [7.826, 0.416, 9.724], [8.448, 8.192, 6.489], [7.718, 5.246, 10.185], [9.193, 7.091, 11.527], [10.499, 6.681, 6.088], [5.989, 3.708, 5.365], [6.312, 2.194, 11.775], [1.207, 7.261, 11.015], [3.377, 1.341, 7.305], [0.301, 8.824, 12.955], [1.363, 6.176, 6.828], [0.187, 10.315, 13.544], [5.959, 2.256, 6.115], [6.365, 7.807, 12.828], [1.162, 3.162, 7.191], [6.44, 9.789, 7.073], [10.391, 5.124, 10.26], [1.25, 5.969, 10.002], [2.062, 2.51, 11.116], [8.837, 1.728, 7.336], [5.156, 6.067, 5.996], [8.263, 9.516, 8.892], [6.666, 4.734, 7.735], [5.213, 7.354, 9.193], [9.451, 5.34, 13.77], [4.788, 8.552, 5.449], [4.124, 0.92, 11.52], [4.899, 5.878, 9.896], [4.737, 2.256, 7.215], [6.201, 0.791, 9.634], [1.644, 3.34, 8.747], [6.424, 5.077, 6.141], [4.677, 9.965, 14.064], [6.121, 0.178, 13.793], [9.045, 1.805, 16.018], [2.673, 4.546, 17.87], [8.926, 6.031, 8.006], [8.643, 1.626, 8.943], [3.774, 10.405, 6.721], [5.264, 1.698, 10.63], [9.039, 5.52, 11.053], [4.245, 7.67, 7.953], [7.83, 5.786, 5.641], [5.19, 8.405, 10.423], [1.404, 4.589, 6.505], [0.242, 6.272, 13.415], [0.144, 7.422, 12.227], [8.938, 6.659, 6.496], [8.978, 0.225, 6.724], [9.111, 0.103, 13.871], [2.813, 1.052, 8.803], [4.271, 4.31, 12.33], [2.707, 2.48, 9.651], [4.329, 2.836, 9.864], [3.97, 5.431, 11.173], [8.918, 4.656, 12.404], [8.029, 9.513, 7.281], [4.402, 10.075, 20.006], [9.668, 1.52, 23.184], [4.421, 9.353, 22.082], [0.922, 7.914, 23.607], [6.17, 1.518, 23.184], [1.018, 3.11, 18.417], [9.668, 6.769, 23.182], [7.64, 3.846, 16.27], [2.67, 8.237, 21.79], [7.918, 9.356, 22.086], [2.67, 6.766, 23.18], [1.377, 6.928, 19.065], [0.916, 5.474, 23.549], [0.92, 4.103, 22.081], [7.728, 8.28, 17.888], [7.914, 5.476, 23.556], [2.552, 0.281, 19.52], [9.704, 7.854, 18.343], [7.921, 2.668, 23.61], [5.902, 4.351, 17.988], [6.17, 2.989, 21.794], [7.814, 6.626, 19.142], [7.921, 7.918, 23.61], [4.419, 7.914, 23.608], [7.918, 4.106, 22.084], [5.808, 1.789, 18.231], [6.829, 7.475, 14.712], [6.288, 0.115, 19.44], [4.545, 6.882, 19.395], [2.67, 2.986, 21.789], [4.418, 2.665, 23.608], [9.322, 10.4, 16.017], [7.915, 0.227, 23.558], [9.658, 0.267, 21.599], [9.567, 2.467, 18.401], [1.344, 2.558, 16.487], [0.922, 2.665, 23.608], [2.665, 0.262, 21.598], [9.947, 6.005, 19.283], [0.78, 0.052, 15.087], [2.844, 9.404, 17.873], [1.768, 5.875, 16.514], [3.524, 6.877, 16.932], [8.176, 10.398, 17.776], [4.918, 8.92, 15.359], [0.92, 9.353, 22.082], [9.668, 8.241, 21.794], [6.165, 0.266, 21.598], [0.916, 0.224, 23.551], [4.42, 4.104, 22.081], [2.666, 5.512, 21.597], [7.871, 9.378, 19.943], [5.825, 9.061, 18.058], [6.17, 6.766, 23.183], [6.164, 5.515, 21.596], [6.091, 5.646, 19.559], [0.155, 10.254, 17.63], [8.093, 8.697, 15.845], [4.42, 0.223, 23.554], [2.795, 2.774, 14.032], [6.171, 8.239, 21.795], [0.932, 4.492, 19.975], [9.657, 5.516, 21.597], [7.624, 2.93, 18.435], [9.594, 0.524, 19.4], [9.669, 2.99, 21.794], [2.67, 1.517, 23.181], [2.955, 5.698, 19.557], [4.419, 5.472, 23.553], [5.51, 5.706, 14.591], [6.528, 6.765, 16.732], [3.021, 2.148, 18.781], [0.912, 8.568, 18.008], [4.186, 9.129, 12.788], [2.72, 1.572, 12.494], [6.127, 4.973, 16.185], [1.073, 0.789, 12.65], [4.267, 8.472, 17.149], [2.547, 5.364, 14.771], [7.783, 1.496, 19.838], [4.429, 4.341, 20.036], [8.298, 6.224, 14.47], [4.312, 2.757, 17.599], [3.929, 4.457, 14.171], [4.657, 3.787, 15.876], [3.767, 1.451, 16.482], [10.513, 5.072, 17.625], [7.818, 4.236, 19.888], [3.376, 0.394, 14.205], [9.816, 4.116, 14.781], [1.015, 7.704, 16.426], [2.283, 1.507, 15.402], [7.384, 1.149, 12.82], [0.943, 9.515, 19.918], [8.178, 0.354, 11.305], [0.876, 1.531, 19.726]]}, "run_times": ["melt and quench of 2 cells with the learned potential PET-MAD, 64 runs (168 atoms): 2,288 to 5,323 s each on 4 vCPUs (AMD EPYC, Intel Xeon).", "r²SCAN relaxation, 128 runs (168 atoms): 71 to 881 s each on 16 vCPUs (AMD EPYC, Intel Xeon).", "HSE06 single point, 4 runs (168 atoms): 429 to 846 s each on 16 vCPUs (AMD EPYC, Intel Xeon)."]}